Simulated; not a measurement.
{"series": "Selective deposition: Ru(acac)₂(CO)₂ [bis(acetylacetonato)dicarbonylruthenium], after each inhibitor, on two surfaces. The first is bare Ru(0001), and the second is methylated amorphous SiO₂ (a model of SiOCH), with 2.8 Si–CH₃ and 1.4 OH per nm²", "what_changes": "the inhibitor", "about": "These values are gathered from the members' own records, and the series may have further members that aren't given here. A pair of members is compared in the methods that have both. The methods disagree on it if two put it in opposite orders, each by more than any stated margin, and it's otherwise too close to tell if one is within that margin. Signs are counted likewise. A percentage is null where the mean size is within the margin. Agreement between methods doesn't show that they're right.", "quantities": [{"quantity": "the inhibitor's binding energy on the first clean surface less that on the second, in eV, which is negative where the first binds it more strongly", "methods_and_checks": ["Plane-wave PAW DFT, on periodic slabs. Learned potentials quenched any glass and proposed the poses and paths, and r²SCAN+rVV10 refined the lowest, so it gives the structures, bond lengths and charges. The other functionals' energies are single points on those structures, with hybrids only where the slab has a gap. A lower pose or path may exist, and only a few sorts of first reaction were searched. This method's transition states missed our check against measurements: r²SCAN+rVV10 put 18 of 19, mostly of small molecules on silicon and metals, lower against the gas than experiments do, and was off by 0.38 eV on average (76% of their mean size, or 3.7 decades in a rate at 250 °C), and rev-vdW-DF2 by 0.30 eV (59%). A second check judged r²SCAN+rVV10's mean errors by pass marks that we fixed beforehand. Its measurements are mostly of small molecules, and its desorptions mostly of weakly bound ones, near 200 K. The 55 free-energy barriers to desorption from metals were 22% off, mostly too high, which passes, but is no better than guessing one value for all (rev-vdW-DF2 was 30% off, mostly too low, and misses). Without Au and Ag r²SCAN+rVV10's error is 32%, which would miss. The 31 on bare oxides and graphite were 18% off, which passes (rev-vdW-DF2 was 29% off, and misses). The 20 prefactors of desorption were 1.5 decades off, mostly too high, which only just passes, but is no better than guessing one value for all. The 16 free-energy barriers to a first reaction on metals were 26% off, mostly too low, which misses (rev-vdW-DF2 was 26% off, mostly too low, and misses). The 14 free-energy barriers to a layer's decomposition on metals were 51% off, mostly too high, which misses, and is no better than guessing one value for all (rev-vdW-DF2 was 50% off, and misses). The worst was four times too high, in a perfect layer that left its fragments no free site, and 3 more layers gave no value. The 10 chances that a precursor reacts at a collision were 4.2 decades off, too high in 8, which misses, and is no better than guessing one value for all (rev-vdW-DF2 was 4.0 decades off, too high in 8, and misses). About half of those references are our estimates from the dose that saturates a face, whereas the calculation is for its best site. The 12 chances that H₂ or CH₄ reacts at a collision with a metal were 1.6 decades off, too high in 12, which passes (rev-vdW-DF2 was 1.0 decades off, too high in 10, and passes). The 43 full layers' densities were 27% off, which misses. On metals the outcome was right for 42 of 43 molecules that react on heating, and 18 of 27 that leave whole, which misses. Another 5 of its slowest cases hadn't ended. No rate was checked for a precursor of Mo, Ru or Hf, on a native oxide, or for any precursor on a layer. These are calculated steps on ideal slabs, and no forecast of whether or where a film grows, even where the methods agree. A rule that we built on such steps called 22 of 50 published cases of selective deposition rightly (44%), where always saying “no selectivity” gets 25."], "members": [{"member": "BuSH [butanethiol]", "r²SCAN+rVV10": -1.33, "rev-vdW-DF2": -1.02, "optB88-vdW": -0.75}, {"member": "Hacac [acetylacetone (enol)]", "r²SCAN+rVV10": -1.32, "rev-vdW-DF2": -0.88, "optB88-vdW": -0.51}, {"member": "SiMe₂(NMe₂)₂ [bis(dimethylamino)dimethylsilane]", "r²SCAN+rVV10": -1.16, "rev-vdW-DF2": -0.76, "optB88-vdW": -0.56}, {"member": "SiMe₃(NMe₂) [(dimethylamino)trimethylsilane]", "r²SCAN+rVV10": -0.61, "rev-vdW-DF2": -0.31, "optB88-vdW": -0.17}, {"member": "aniline", "r²SCAN+rVV10": -2.55, "rev-vdW-DF2": -2.12, "optB88-vdW": -1.62}]}]}